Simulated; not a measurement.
{"material": "monolayer MoSi₂N₄ on Bi(01-12)", "family": "contacts to monolayer semiconductors", "design": {"channel": "MoSi2N4", "contact": "Bi", "face": "(01-12)"}, "system": "monolayer MoSi₂N₄ on Bi(01-12)", "channel": "MoSi₂N₄", "contact": "Bi", "contact_structure": "arsenic type", "contact_face": "(01-12)", "method": "One unstrained sheet on a slab of the contact, relaxed in r²SCAN+rVV10 by our DFT code, with 0.1 eV of Gaussian smearing, from a structure that the learned potential PET-MAD had chosen and relaxed. The Fermi level and the electrostatic potential are from r²SCAN+rVV10 single points in our DFT code. The work of separation is from r²SCAN+rVV10 single points on the whole and its two parts, in our DFT code. The free sheet's HSE06 band edges, from our DFT code, with corrections for spin–orbit coupling and the k-mesh from r²SCAN+rVV10 in VASP 6.6.1 (our patched build), are placed by the electrostatic potential at the sheet's innermost atoms. The values are the cells' weighted mean.", "check_against_measurements": {"summary": "Against published spectra of 18 monolayers on clean conductors (such as those of Bruix et al.), hole barriers were 0.20 eV off (root mean square, and 0.64 at worst), and the change from one channel to another 0.13 eV off, while three monolayer transistors' electron barriers (Xing et al. and Liu et al.) were 0.16 to 0.63 eV under the calculated ones. The change from one contact to another is much less sure: in those spectra it was 0.23 eV off, no better than predicting no change (0.20), and in devices, mostly of thicker flakes that were calculated as one sheet, it was 0.34 eV off against 0.42, a gain that rests on one laboratory's series, with only 5 of 14 large calculated changes measured at half their size or more. One more measured contact gave no result, as its relaxation didn't settle. A later comparison, with one spectrum each of MoSSe, WSSe, PtTe₂, phosphorene, arsenene and PbI₂ (such as that of Sakano et al.), was worse: their hole barriers were 0.38 eV off (0.73 for phosphorene), and a change of channel 0.41 eV, against 0.73 for predicting none. Beyond those, only the dichalcogenides of Mo and W, PtSe₂, InSe and GaSe were compared. The other properties, the metallic compounds and most of the other contacts weren't.", "properties": {"electron barrier": {"bar": "missed, with an error of 0.23 eV in a change of contact in spectra, against 0.20 for predicting no change, though it met the bar in devices and, over all the spectra, for a change of channel", "least_change_taken_as_resolved": "0.45 eV"}, "hole barrier": {"bar": "missed, with an error of 0.23 eV in a change of contact in spectra, against 0.20 for predicting no change, though it met the bar in devices and, over all the spectra, for a change of channel", "least_change_taken_as_resolved": "0.45 eV"}}, "failed": {"a barrier's change between two contacts, against spectra": "an error in a change of 0.23 eV, against a bar of 0.40 and 0.20 for predicting no change, though it beat that against devices"}}, "limits": "This is an ideal, clean and static contact to an undoped sheet, unlike a metal that is evaporated straight onto one. The free sheet's edges are moved rigidly, which leaves out the contact's screening of the gap and the mixing of their states. Barriers read from transistors can be far lower. Only pure Fe, Co and Ni have spin, and no charge density wave is looked for, though a contact's free top layer can relax into one. The sheet can shift one thin slab's work function by up to about 0.3 eV.", "definitions": "The electron barrier is the sheet's conduction edge less the Fermi level, and the hole barrier the Fermi level less its valence edge. The spacing is between the two facing planes of atoms. Each element of the sheet's lower face counts as a plane of its own, and the spacing is to the mean height of whichever lies lower. The work of separation parts the two without letting either relax.", "free_sheet": {"structure": "MoSi₂N₄ type (α₁)", "lattice_A": [2.889, 2.889], "ionisation_energy_eV": 5.873, "electron_affinity_eV": 3.496}, "values": {"electron_barrier_eV": 0.396, "hole_barrier_eV": 1.981, "work_function_of_slab_underside_eV": 4.182, "vacuum_level_change_on_adding_sheet_eV": -0.29, "rigid_work_of_separation_J_per_m2": 0.294, "spacing_between_outer_planes_A": 3.513}, "cells": [{"contact_thickness": "6 planes", "contact_strains": [0.019, -0.0164], "area_A2": 108.44, "weight": 0.5, "values": {"electron_barrier_eV": 0.508, "hole_barrier_eV": 1.869, "work_function_of_slab_underside_eV": 4.277, "vacuum_level_change_on_adding_sheet_eV": -0.274, "rigid_work_of_separation_J_per_m2": 0.292, "spacing_between_outer_planes_A": 3.596}, "largest_force_eV_per_A": 0.011, "structure_from_learned_potential": {"cell_A": [[-2.889, 10.009, 0.0], [-10.113, -2.502, 0.0], [0.0, 0.0, 30.925]], "symbols": ["Mo", "N", "Si", "N", "N", "Si", "N", "Mo", "N", "Si", "N", "N", "Si", "N", "Mo", "N", "Si", "N", "N", "Si", "N", "Mo", "N", "Si", "N", "N", "Si", "N", "Mo", "N", "Si", "N", "N", "Si", "N", "Mo", "N", "Si", "N", "N", "Si", "N", "Mo", "N", "Si", "N", "N", "Si", "N", "Mo", "N", "Si", "N", "N", "Si", "N", "Mo", "N", "Si", "N", "N", "Si", "N", "Mo", "N", "Si", "N", "N", "Si", "N", "Mo", "N", "Si", "N", "N", "Si", "N", "Mo", "N", "Si", "N", "N", "Si", "N", "Mo", "N", "Si", "N", "N", "Si", "N", "Mo", "N", "Si", "N", "N", "Si", "N", "Mo", "N", "Si", "N", "N", "Si", "N", "Bi", "Bi", "Bi", "Bi", "Bi", "Bi", "Bi", "Bi", "Bi", "Bi", "Bi", "Bi", "Bi", "Bi", "Bi", "Bi", "Bi", "Bi", "Bi", "Bi", "Bi", "Bi", "Bi", "Bi", "Bi", "Bi", "Bi", "Bi", "Bi", "Bi"], "positions_A": [[-17.794, 4.243, 20.424], [-17.795, 5.913, 21.686], [-17.795, 5.912, 23.42], [-16.349, 5.078, 23.924], [-17.795, 5.913, 19.167], [-17.793, 5.914, 17.442], [-16.349, 5.081, 16.93], [-19.239, 6.747, 20.427], [-19.24, 8.416, 21.686], [-19.239, 8.414, 23.42], [-17.794, 7.581, 23.925], [-19.239, 8.416, 19.165], [-19.237, 8.414, 17.437], [-17.792, 7.58, 16.934], [-20.684, 9.249, 20.424], [-20.685, 10.918, 21.684], [-20.684, 10.917, 23.418], [-19.239, 10.083, 23.924], [-20.685, 10.918, 19.159], [-20.683, 10.918, 17.429], [-19.238, 10.082, 16.93], [-14.906, 4.243, 20.423], [-14.906, 5.913, 21.685], [-14.905, 5.912, 23.42], [-13.46, 5.078, 23.924], [-14.906, 5.913, 19.165], [-14.903, 5.912, 17.438], [-13.46, 5.082, 16.927], [-16.349, 6.746, 20.426], [-16.35, 8.416, 21.686], [-16.35, 8.414, 23.42], [-14.905, 7.581, 23.925], [-16.35, 8.417, 19.165], [-16.349, 8.414, 17.437], [-14.903, 7.581, 16.936], [-17.794, 9.249, 20.425], [-17.795, 10.918, 21.684], [-17.795, 10.917, 23.419], [-16.35, 10.083, 23.924], [-17.794, 10.918, 19.16], [-17.793, 10.919, 17.431], [-16.349, 10.082, 16.927], [-19.239, 11.75, 20.422], [-19.24, 13.419, 21.684], [-19.239, 13.418, 23.419], [-17.794, 12.585, 23.924], [-19.24, 13.419, 19.158], [-19.237, 13.418, 17.428], [-17.792, 12.586, 16.92], [-12.016, 4.244, 20.423], [-12.016, 5.912, 21.685], [-12.016, 5.912, 23.42], [-10.571, 5.078, 23.924], [-12.017, 5.914, 19.162], [-12.015, 5.914, 17.434], [-10.571, 5.08, 16.926], [-13.46, 6.746, 20.425], [-13.461, 8.415, 21.686], [-13.461, 8.414, 23.42], [-12.016, 7.58, 23.925], [-13.46, 8.417, 19.165], [-13.458, 8.416, 17.437], [-12.012, 7.583, 16.93], [-14.905, 9.249, 20.426], [-14.906, 10.918, 21.684], [-14.906, 10.917, 23.419], [-13.46, 10.083, 23.925], [-14.906, 10.917, 19.162], [-14.904, 10.918, 17.433], [-13.46, 10.082, 16.928], [-16.35, 11.751, 20.423], [-16.351, 13.419, 21.684], [-16.35, 13.419, 23.419], [-14.905, 12.585, 23.924], [-16.351, 13.42, 19.159], [-16.348, 13.421, 17.429], [-14.903, 12.586, 16.928], [-9.127, 4.244, 20.423], [-9.127, 5.912, 21.684], [-9.127, 5.912, 23.419], [-7.682, 5.079, 23.924], [-9.127, 5.913, 19.16], [-9.125, 5.913, 17.43], [-7.681, 5.079, 16.919], [-10.571, 6.745, 20.425], [-10.572, 8.415, 21.686], [-10.572, 8.414, 23.421], [-9.126, 7.58, 23.925], [-10.571, 8.415, 19.166], [-10.568, 8.416, 17.441], [-9.124, 7.584, 16.929], [-12.016, 9.249, 20.426], [-12.017, 10.918, 21.685], [-12.016, 10.917, 23.42], [-10.571, 10.083, 23.925], [-12.018, 10.918, 19.163], [-12.016, 10.917, 17.435], [-10.57, 10.083, 16.937], [-13.461, 11.751, 20.424], [-13.462, 13.42, 21.684], [-13.461, 13.419, 23.419], [-12.016, 12.586, 23.924], [-13.461, 13.42, 19.161], [-13.459, 13.42, 17.432], [-12.015, 12.584, 16.927], [-6.482, 0.292, 13.498], [-9.676, 3.79, 13.517], [0.151, -0.208, 13.508], [-3.021, 3.307, 13.506], [-6.203, 6.79, 13.514], [-2.571, 6.319, 13.41], [-2.859, -0.198, 13.411], [-6.03, 3.313, 13.418], [-9.209, 6.8, 13.416], [-9.492, 0.305, 13.4], [-9.795, 0.56, 10.269], [-2.861, 6.565, 10.269], [-3.15, 0.06, 10.269], [-6.328, 3.563, 10.269], [-9.506, 7.066, 10.269], [-5.964, 6.574, 10.344], [-6.253, 0.068, 10.344], [-9.432, 3.571, 10.344], [-12.61, 7.074, 10.344], [-2.786, 3.071, 10.344], [-2.832, 3.122, 7.152], [-6.01, 6.625, 7.152], [-6.3, 0.119, 7.152], [-9.478, 3.622, 7.152], [-12.656, 7.125, 7.152], [-9.114, 6.634, 7.0], [-9.403, 0.128, 7.0], [-2.469, 6.133, 7.0], [-2.758, -0.373, 7.0], [-5.936, 3.13, 7.0]]}, "structure_after_dft": {"cell_A": [[-2.889, 10.009, 0.0], [-10.113, -2.502, 0.0], [0.0, 0.0, 30.925]], "symbols": ["Mo", "N", "Si", "N", "N", "Si", "N", "Mo", "N", "Si", "N", "N", "Si", "N", "Mo", "N", "Si", "N", "N", "Si", "N", "Mo", "N", "Si", "N", "N", "Si", "N", "Mo", "N", "Si", "N", "N", "Si", "N", "Mo", "N", "Si", "N", "N", "Si", "N", "Mo", "N", "Si", "N", "N", "Si", "N", "Mo", "N", "Si", "N", "N", "Si", "N", "Mo", "N", "Si", "N", "N", "Si", "N", "Mo", "N", "Si", "N", "N", "Si", "N", "Mo", "N", "Si", "N", "N", "Si", "N", "Mo", "N", "Si", "N", "N", "Si", "N", "Mo", "N", "Si", "N", "N", "Si", "N", "Mo", "N", "Si", "N", "N", "Si", "N", "Mo", "N", "Si", "N", "N", "Si", "N", "Bi", "Bi", "Bi", "Bi", "Bi", "Bi", "Bi", "Bi", "Bi", "Bi", "Bi", "Bi", "Bi", "Bi", "Bi", "Bi", "Bi", "Bi", "Bi", "Bi", "Bi", "Bi", "Bi", "Bi", "Bi", "Bi", "Bi", "Bi", "Bi", "Bi"], "positions_A": [[-17.8, 4.239, 20.436], [-17.8, 5.907, 21.68], [-17.8, 5.907, 23.415], [-16.355, 5.073, 23.911], [-17.8, 5.907, 19.192], [-17.8, 5.908, 17.458], [-16.355, 5.073, 16.967], [-19.244, 6.741, 20.437], [-19.244, 8.409, 21.68], [-19.244, 8.409, 23.415], [-17.8, 7.575, 23.911], [-19.244, 8.409, 19.192], [-19.244, 8.409, 17.458], [-17.799, 7.575, 16.962], [-20.689, 9.243, 20.436], [-20.689, 10.911, 21.68], [-20.689, 10.911, 23.414], [-19.244, 10.077, 23.911], [-20.689, 10.911, 19.191], [-20.69, 10.912, 17.457], [-19.244, 10.077, 16.965], [-14.91, 4.239, 20.436], [-14.91, 5.906, 21.68], [-14.91, 5.907, 23.415], [-13.466, 5.073, 23.911], [-14.91, 5.907, 19.192], [-14.91, 5.907, 17.458], [-13.466, 5.073, 16.961], [-16.355, 6.741, 20.436], [-16.355, 8.409, 21.681], [-16.355, 8.409, 23.415], [-14.91, 7.575, 23.911], [-16.355, 8.409, 19.192], [-16.356, 8.409, 17.458], [-14.91, 7.575, 16.965], [-17.8, 9.243, 20.436], [-17.8, 10.912, 21.68], [-17.8, 10.911, 23.414], [-16.355, 10.077, 23.911], [-17.8, 10.912, 19.192], [-17.8, 10.912, 17.458], [-16.355, 10.076, 16.966], [-19.244, 11.745, 20.436], [-19.244, 13.413, 21.68], [-19.244, 13.413, 23.414], [-17.8, 12.58, 23.911], [-19.244, 13.413, 19.191], [-19.245, 13.412, 17.456], [-17.8, 12.579, 16.961], [-12.021, 4.239, 20.435], [-12.021, 5.907, 21.68], [-12.021, 5.907, 23.415], [-10.576, 5.073, 23.911], [-12.022, 5.907, 19.192], [-12.021, 5.906, 17.457], [-10.577, 5.073, 16.964], [-13.466, 6.741, 20.436], [-13.466, 8.409, 21.681], [-13.466, 8.409, 23.415], [-12.021, 7.575, 23.911], [-13.466, 8.409, 19.192], [-13.466, 8.41, 17.458], [-12.02, 7.575, 16.965], [-14.91, 9.243, 20.436], [-14.91, 10.911, 21.68], [-14.91, 10.911, 23.415], [-13.466, 10.077, 23.911], [-14.91, 10.911, 19.192], [-14.91, 10.911, 17.458], [-13.466, 10.077, 16.962], [-16.355, 11.746, 20.436], [-16.355, 13.414, 21.68], [-16.355, 13.414, 23.414], [-14.91, 12.58, 23.911], [-16.355, 13.414, 19.19], [-16.356, 13.413, 17.456], [-14.91, 12.579, 16.964], [-9.132, 4.239, 20.436], [-9.132, 5.907, 21.68], [-9.132, 5.907, 23.414], [-7.687, 5.073, 23.911], [-9.132, 5.907, 19.191], [-9.132, 5.906, 17.456], [-7.687, 5.072, 16.961], [-10.576, 6.741, 20.436], [-10.576, 8.409, 21.681], [-10.576, 8.409, 23.415], [-9.132, 7.575, 23.911], [-10.576, 8.409, 19.193], [-10.576, 8.409, 17.459], [-9.132, 7.575, 16.963], [-12.021, 9.243, 20.436], [-12.021, 10.911, 21.68], [-12.021, 10.911, 23.415], [-10.576, 10.077, 23.911], [-12.022, 10.911, 19.192], [-12.021, 10.911, 17.458], [-10.577, 10.077, 16.966], [-13.466, 11.745, 20.436], [-13.466, 13.414, 21.68], [-13.466, 13.414, 23.414], [-12.021, 12.579, 23.911], [-13.466, 13.413, 19.191], [-13.466, 13.413, 17.457], [-12.021, 12.579, 16.963], [-6.466, 0.25, 13.365], [-9.638, 3.758, 13.369], [0.185, -0.249, 13.367], [-2.996, 3.255, 13.367], [-6.173, 6.76, 13.369], [-2.549, 6.249, 13.323], [-2.837, -0.253, 13.321], [-6.021, 3.245, 13.325], [-9.197, 6.754, 13.321], [-9.488, 0.246, 13.32], [-9.795, 0.56, 10.201], [-2.861, 6.565, 10.201], [-3.15, 0.06, 10.201], [-6.328, 3.563, 10.201], [-9.506, 7.066, 10.201], [-5.964, 6.574, 10.223], [-6.253, 0.068, 10.223], [-9.432, 3.571, 10.223], [-12.61, 7.074, 10.223], [-2.786, 3.071, 10.223], [-2.832, 3.122, 7.073], [-6.01, 6.625, 7.073], [-6.3, 0.119, 7.073], [-9.478, 3.622, 7.073], [-12.656, 7.125, 7.073], [-9.114, 6.634, 7.054], [-9.403, 0.128, 7.054], [-2.469, 6.133, 7.054], [-2.758, -0.373, 7.054], [-5.936, 3.13, 7.054]]}}, {"contact_thickness": "8 planes", "contact_strains": [0.019, -0.0164], "area_A2": 108.44, "weight": 0.5, "values": {"electron_barrier_eV": 0.283, "hole_barrier_eV": 2.094, "work_function_of_slab_underside_eV": 4.086, "vacuum_level_change_on_adding_sheet_eV": -0.307, "rigid_work_of_separation_J_per_m2": 0.297, "spacing_between_outer_planes_A": 3.431}, "largest_force_eV_per_A": 0.007, "structure_from_learned_potential": {"cell_A": [[-2.889, 10.009, 0.0], [-10.113, -2.502, 0.0], [0.0, 0.0, 34.026]], "symbols": ["Mo", "N", "Si", "N", "N", "Si", "N", "Mo", "N", "Si", "N", "N", "Si", "N", "Mo", "N", "Si", "N", "N", "Si", "N", "Mo", "N", "Si", "N", "N", "Si", "N", "Mo", "N", "Si", "N", "N", "Si", "N", "Mo", "N", "Si", "N", "N", "Si", "N", "Mo", "N", "Si", "N", "N", "Si", "N", "Mo", "N", "Si", "N", "N", "Si", "N", "Mo", "N", "Si", "N", "N", "Si", "N", "Mo", "N", "Si", "N", "N", "Si", "N", "Mo", "N", "Si", "N", "N", "Si", "N", "Mo", "N", "Si", "N", "N", "Si", "N", "Mo", "N", "Si", "N", "N", "Si", "N", "Mo", "N", "Si", "N", "N", "Si", "N", "Mo", "N", "Si", "N", "N", "Si", "N", "Bi", "Bi", "Bi", "Bi", "Bi", "Bi", "Bi", "Bi", "Bi", "Bi", "Bi", "Bi", "Bi", "Bi", "Bi", "Bi", "Bi", "Bi", "Bi", "Bi", "Bi", "Bi", "Bi", "Bi", "Bi", "Bi", "Bi", "Bi", "Bi", "Bi", "Bi", "Bi", "Bi", "Bi", "Bi", "Bi", "Bi", "Bi", "Bi", "Bi"], "positions_A": [[-17.796, 4.241, 23.524], [-17.797, 5.911, 24.787], [-17.797, 5.91, 26.521], [-16.351, 5.077, 27.025], [-17.796, 5.912, 22.268], [-17.794, 5.913, 20.544], [-16.351, 5.081, 20.03], [-19.241, 6.745, 23.528], [-19.242, 8.415, 24.786], [-19.241, 8.413, 26.521], [-17.796, 7.579, 27.026], [-19.241, 8.415, 22.266], [-19.238, 8.413, 20.539], [-17.794, 7.579, 20.037], [-20.686, 9.248, 23.524], [-20.687, 10.917, 24.784], [-20.686, 10.915, 26.518], [-19.241, 10.082, 27.024], [-20.686, 10.917, 22.259], [-20.685, 10.917, 20.53], [-19.239, 10.08, 20.03], [-14.907, 4.242, 23.523], [-14.907, 5.911, 24.786], [-14.907, 5.91, 26.52], [-13.462, 5.077, 27.024], [-14.908, 5.912, 22.265], [-14.905, 5.912, 20.539], [-13.462, 5.081, 20.028], [-16.351, 6.745, 23.527], [-16.352, 8.414, 24.786], [-16.352, 8.413, 26.521], [-14.907, 7.579, 27.026], [-16.351, 8.416, 22.265], [-16.35, 8.414, 20.539], [-14.904, 7.58, 20.034], [-17.796, 9.248, 23.526], [-17.797, 10.917, 24.784], [-17.797, 10.915, 26.519], [-16.352, 10.082, 27.025], [-17.796, 10.917, 22.261], [-17.794, 10.918, 20.533], [-16.351, 10.081, 20.028], [-19.241, 11.749, 23.522], [-19.242, 13.417, 24.784], [-19.241, 13.417, 26.519], [-17.796, 12.584, 27.024], [-19.242, 13.418, 22.258], [-19.239, 13.417, 20.528], [-17.794, 12.584, 20.02], [-12.018, 4.242, 23.523], [-12.018, 5.911, 24.785], [-12.018, 5.91, 26.52], [-10.573, 5.077, 27.024], [-12.018, 5.913, 22.261], [-12.016, 5.913, 20.534], [-10.572, 5.079, 20.025], [-13.462, 6.745, 23.526], [-13.463, 8.414, 24.786], [-13.463, 8.413, 26.521], [-12.018, 7.579, 27.026], [-13.462, 8.415, 22.265], [-13.459, 8.415, 20.539], [-12.014, 7.582, 20.03], [-14.907, 9.248, 23.526], [-14.908, 10.917, 24.784], [-14.908, 10.915, 26.519], [-13.462, 10.082, 27.025], [-14.908, 10.916, 22.262], [-14.906, 10.916, 20.534], [-13.462, 10.081, 20.029], [-16.352, 11.75, 23.523], [-16.353, 13.418, 24.784], [-16.352, 13.417, 26.518], [-14.907, 12.584, 27.024], [-16.353, 13.419, 22.259], [-16.351, 13.419, 20.53], [-14.905, 12.584, 20.026], [-9.129, 4.242, 23.523], [-9.129, 5.911, 24.784], [-9.129, 5.911, 26.519], [-7.684, 5.077, 27.024], [-9.129, 5.911, 22.26], [-9.126, 5.911, 20.532], [-7.683, 5.078, 20.018], [-10.572, 6.744, 23.525], [-10.574, 8.414, 24.787], [-10.574, 8.413, 26.521], [-9.128, 7.579, 27.026], [-10.573, 8.414, 22.266], [-10.57, 8.414, 20.541], [-9.125, 7.582, 20.032], [-12.017, 9.248, 23.527], [-12.019, 10.917, 24.785], [-12.018, 10.915, 26.52], [-10.573, 10.082, 27.026], [-12.019, 10.917, 22.264], [-12.017, 10.917, 20.537], [-10.571, 10.082, 20.036], [-13.463, 11.75, 23.524], [-13.464, 13.418, 24.784], [-13.463, 13.417, 26.518], [-12.018, 12.584, 27.024], [-13.464, 13.419, 22.26], [-13.46, 13.418, 20.532], [-12.016, 12.583, 20.027], [-6.486, 0.299, 16.612], [-9.672, 3.8, 16.62], [0.151, -0.205, 16.62], [-3.018, 3.307, 16.617], [-6.207, 6.802, 16.622], [-2.61, 6.342, 16.634], [-2.9, -0.167, 16.633], [-6.074, 3.338, 16.638], [-9.261, 6.837, 16.638], [-9.535, 0.331, 16.628], [-9.795, 0.56, 13.614], [-2.861, 6.565, 13.614], [-3.15, 0.06, 13.614], [-6.328, 3.563, 13.614], [-9.506, 7.066, 13.614], [-5.964, 6.574, 13.595], [-6.253, 0.068, 13.595], [-9.432, 3.571, 13.595], [-12.61, 7.074, 13.595], [-2.786, 3.071, 13.595], [-2.832, 3.122, 10.036], [-6.01, 6.625, 10.036], [-6.3, 0.119, 10.036], [-9.478, 3.622, 10.036], [-12.656, 7.125, 10.036], [-9.114, 6.634, 10.047], [-9.403, 0.128, 10.047], [-2.469, 6.133, 10.047], [-2.758, -0.373, 10.047], [-5.936, 3.13, 10.047], [-5.982, 3.181, 7.03], [-9.16, 6.684, 7.03], [-9.449, 0.179, 7.03], [-2.515, 6.184, 7.03], [-2.804, -0.322, 7.03], [-12.264, 6.693, 7.0], [-2.44, 2.69, 7.0], [-5.618, 6.193, 7.0], [-5.907, -0.313, 7.0], [-9.086, 3.19, 7.0]]}, "structure_after_dft": {"cell_A": [[-2.889, 10.009, 0.0], [-10.113, -2.502, 0.0], [0.0, 0.0, 34.026]], "symbols": ["Mo", "N", "Si", "N", "N", "Si", "N", "Mo", "N", "Si", "N", "N", "Si", "N", "Mo", "N", "Si", "N", "N", "Si", "N", "Mo", "N", "Si", "N", "N", "Si", "N", "Mo", "N", "Si", "N", "N", "Si", "N", "Mo", "N", "Si", "N", "N", "Si", "N", "Mo", "N", "Si", "N", "N", "Si", "N", "Mo", "N", "Si", "N", "N", "Si", "N", "Mo", "N", "Si", "N", "N", "Si", "N", "Mo", "N", "Si", "N", "N", "Si", "N", "Mo", "N", "Si", "N", "N", "Si", "N", "Mo", "N", "Si", "N", "N", "Si", "N", "Mo", "N", "Si", "N", "N", "Si", "N", "Mo", "N", "Si", "N", "N", "Si", "N", "Mo", "N", "Si", "N", "N", "Si", "N", "Bi", "Bi", "Bi", "Bi", "Bi", "Bi", "Bi", "Bi", "Bi", "Bi", "Bi", "Bi", "Bi", "Bi", "Bi", "Bi", "Bi", "Bi", "Bi", "Bi", "Bi", "Bi", "Bi", "Bi", "Bi", "Bi", "Bi", "Bi", "Bi", "Bi", "Bi", "Bi", "Bi", "Bi", "Bi", "Bi", "Bi", "Bi", "Bi", "Bi"], "positions_A": [[-17.806, 4.233, 23.549], [-17.805, 5.901, 24.795], [-17.806, 5.901, 26.529], [-16.361, 5.067, 27.025], [-17.804, 5.902, 22.306], [-17.805, 5.903, 20.573], [-16.361, 5.068, 20.075], [-19.25, 6.735, 23.551], [-19.25, 8.404, 24.795], [-19.25, 8.404, 26.529], [-17.806, 7.57, 27.025], [-19.25, 8.402, 22.307], [-19.25, 8.402, 20.574], [-17.806, 7.569, 20.076], [-20.695, 9.238, 23.55], [-20.695, 10.906, 24.794], [-20.695, 10.906, 26.528], [-19.25, 10.072, 27.025], [-20.696, 10.906, 22.304], [-20.696, 10.906, 20.57], [-19.251, 10.07, 20.084], [-14.917, 4.233, 23.549], [-14.916, 5.901, 24.794], [-14.916, 5.901, 26.529], [-13.472, 5.067, 27.025], [-14.917, 5.901, 22.306], [-14.916, 5.901, 20.573], [-13.473, 5.069, 20.078], [-16.361, 6.736, 23.551], [-16.361, 8.404, 24.795], [-16.361, 8.404, 26.529], [-14.916, 7.57, 27.026], [-16.362, 8.404, 22.304], [-16.362, 8.404, 20.57], [-14.915, 7.57, 20.083], [-17.806, 9.238, 23.55], [-17.806, 10.906, 24.794], [-17.806, 10.906, 26.528], [-16.361, 10.072, 27.025], [-17.805, 10.906, 22.304], [-17.805, 10.906, 20.57], [-16.362, 10.072, 20.073], [-19.25, 11.74, 23.548], [-19.25, 13.408, 24.793], [-19.25, 13.408, 26.528], [-17.806, 12.574, 27.024], [-19.25, 13.408, 22.302], [-19.251, 13.408, 20.567], [-17.806, 12.574, 20.072], [-12.027, 4.233, 23.548], [-12.027, 5.901, 24.794], [-12.027, 5.902, 26.528], [-10.582, 5.067, 27.024], [-12.027, 5.902, 22.304], [-12.027, 5.902, 20.569], [-10.583, 5.067, 20.074], [-13.472, 6.735, 23.55], [-13.472, 8.404, 24.795], [-13.472, 8.404, 26.529], [-12.027, 7.569, 27.025], [-13.471, 8.403, 22.307], [-13.471, 8.403, 20.575], [-12.027, 7.57, 20.074], [-14.916, 9.238, 23.55], [-14.916, 10.906, 24.794], [-14.916, 10.906, 26.528], [-13.472, 10.072, 27.025], [-14.918, 10.905, 22.305], [-14.917, 10.905, 20.572], [-13.474, 10.07, 20.082], [-16.361, 11.74, 23.549], [-16.361, 13.408, 24.793], [-16.361, 13.408, 26.528], [-14.916, 12.574, 27.024], [-16.361, 13.408, 22.303], [-16.362, 13.408, 20.568], [-14.916, 12.572, 20.077], [-9.138, 4.233, 23.549], [-9.138, 5.901, 24.794], [-9.138, 5.902, 26.528], [-7.693, 5.068, 27.024], [-9.138, 5.901, 22.304], [-9.138, 5.901, 20.57], [-7.694, 5.067, 20.073], [-10.582, 6.736, 23.55], [-10.582, 8.404, 24.795], [-10.582, 8.404, 26.529], [-9.138, 7.57, 27.025], [-10.583, 8.404, 22.306], [-10.583, 8.404, 20.573], [-9.137, 7.571, 20.085], [-12.027, 9.238, 23.551], [-12.027, 10.906, 24.794], [-12.027, 10.906, 26.529], [-10.583, 10.072, 27.025], [-12.027, 10.906, 22.304], [-12.027, 10.906, 20.569], [-10.582, 10.071, 20.076], [-13.472, 11.74, 23.549], [-13.472, 13.408, 24.793], [-13.472, 13.408, 26.528], [-12.027, 12.574, 27.024], [-13.472, 13.408, 22.303], [-13.472, 13.408, 20.569], [-12.027, 12.574, 20.072], [-6.507, 0.31, 16.277], [-9.684, 3.81, 16.276], [0.137, -0.191, 16.28], [-3.04, 3.313, 16.278], [-6.221, 6.819, 16.279], [-2.599, 6.334, 16.648], [-2.892, -0.166, 16.646], [-6.069, 3.335, 16.647], [-9.252, 6.832, 16.644], [-9.531, 0.332, 16.647], [-9.795, 0.56, 13.622], [-2.861, 6.565, 13.622], [-3.15, 0.06, 13.622], [-6.328, 3.563, 13.622], [-9.506, 7.066, 13.622], [-5.964, 6.574, 13.242], [-6.253, 0.068, 13.242], [-9.432, 3.571, 13.242], [-12.61, 7.074, 13.242], [-2.786, 3.071, 13.242], [-2.832, 3.122, 9.74], [-6.01, 6.625, 9.74], [-6.3, 0.119, 9.74], [-9.478, 3.622, 9.74], [-12.656, 7.125, 9.74], [-9.114, 6.634, 10.138], [-9.403, 0.128, 10.138], [-2.469, 6.133, 10.138], [-2.758, -0.373, 10.138], [-5.936, 3.13, 10.138], [-5.982, 3.181, 7.115], [-9.16, 6.684, 7.115], [-9.449, 0.179, 7.115], [-2.515, 6.184, 7.115], [-2.804, -0.322, 7.115], [-12.264, 6.693, 6.698], [-2.44, 2.69, 6.698], [-5.618, 6.193, 6.698], [-5.907, -0.313, 6.698], [-9.086, 3.19, 6.698]]}}], "notes_on_the_results": {"notes": ["in the first cell, the slab no longer has its crystal's structure, since two of its planes that were built 0.21 Å apart are now nearly level (0.02 Å apart)", "in the second cell, the slab no longer has its crystal's structure, since two of its planes that were built 0.21 Å apart have changed places, and lie 0.40 Å apart"]}, "run_times": ["starting structure from the learned potential PET-MAD, 2 runs (135 to 145 atoms): 89 to 111 s each on 16 vCPUs (AMD EPYC).", "r²SCAN+rVV10 relaxation in our DFT code, 2 runs (135 to 145 atoms): 588 to 764 s each on 60 vCPUs (AMD EPYC).", "r²SCAN+rVV10 single point in our DFT code, 2 runs (135 to 145 atoms): 126 to 209 s each on 60 vCPUs (AMD EPYC).", "r²SCAN+rVV10 single points on the whole and its two parts in our DFT code, 2 runs (135 to 145 atoms): 214 to 230 s each on 60 vCPUs (AMD EPYC)."]}